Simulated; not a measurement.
{"formula": "LiLaNpO5", "space_group": "C2/c", "property": "magnetic ordering temperature, exchange couplings and magnons", "method": {"name": "r²SCAN+U (U = 1 eV on Np) fit to collinear orders' energies, with a classical Monte Carlo", "program": "The DFT code and UppASD 6.0.2", "known_error": "Our tests had too few crystals with such spins to give its error."}, "notes": ["These values belong to the calculated collinear order, which may well not be the real one, and another order would have others.", "The couplings are from the energies of collinear orders, with the relaxed crystal held. 16 runs were made, in cells of up to 32 atoms. The k-meshes have 24 to 45 points.", "The Curie–Weiss temperature is much rougher than an ordering temperature, and can have the wrong sign where couplings compete.", "With the same couplings, quantum spins S would have mean-field and Curie–Weiss temperatures (S + 1)/S times as large as these classical ones.", "With a U the couplings and magnons may still be too strong. Classical spins order too low, which can hide that in the temperature.", "The remaining notes are on the crystal's structure and ground state.", "The ground state's moments on neptunium are the spins alone, without the orbital moments that spin–orbit coupling brings. The real moments on neptunium, and their order, may be quite different, or they may vanish.", "With spin–orbit coupling a gap in r²SCAN+U is usually too narrow, so it needn't be nearer the real one than the gap without.", "r²SCAN+U can choose the wrong magnetic order, or give one to a crystal that really has none."], "caution": "Some of these results are doubtful; see the notes after them.", "structure": {"cell": {"a": 6.884, "b": 9.516, "c": 8.05, "beta": 116.66}, "sites": [["Li", "4e", 0, 0.0629, 0.25], ["La", "4e", 0, 0.4182, 0.25], ["Np", "4c", 0.25, 0.25, 0], ["O", "4e", 0, 0.6657, 0.25], ["O", "8f", 0.0298, 0.2063, 0.0866], ["O", "8f", 0.2425, 0.4496, 0.0962]], "relaxed_in": "r²SCAN+U (U = 1 eV on Np)", "starting_structure": "a calculated one from the Alexandria database"}, "values": {"neel_temperature_K": null}, "ground_state": {"method": "r²SCAN+U", "program": "dft", "energy_above_hull_meV_per_atom": 42, "magnetic_order": "antiferromagnetic"}, "notes_on_the_results": {"notes": ["Because of the f moments of Np, none of the figures below is given as a value.", "They are fitted to E = −Σ J e·e over pairs of unit vectors, so a positive J favours parallel spins. There are 7 couplings, out to 7.9 Å, which take in those of longer bonds. The fit has no separate term for one bond within that reach, at 7.83 Å, so its coupling is either missing or taken in by others. The fit misses the energies by 0.00 meV per spin, where those energies span 1.4 meV per spin. The spins are Np 1.0 μB, by the orders' net moments. Spin–orbit coupling is left out, and the functional describes the f moments of Np badly, so what follows may be far from the truth. One of the orders lies 0.14 meV per spin below the calculated order.", "The chief couplings in meV, each with the first atom's number of such neighbours and how their spins lie: Np–Np −0.54 (2 at 3.95 Å, opposed), −0.06 (2 at 5.87 Å, parallel), +0.02 (2 at 5.87 Å, parallel), +0.01 (4 at 6.23 Å, opposed), −0.11 (2 at 6.36 Å, opposed), −0.01 (2 at 6.88 Å, parallel), +0.02 (2 at 7.90 Å, parallel).", "All of one atom's couplings add up to: Np +1.17 meV. In such a sum each counts as positive where it favours this order. In the model, parallel spins lie 1.2 meV per spin above this order, with the structure held.", "Cooled in UppASD, the model ends in another collinear order, 0.14 meV per spin below this order. That gain is 19.2% of the cooled state's energy. In that state the Np–Np pairs at 5.87 Å that are parallel in this order have a mean cosine of −1.00, and the Np–Np pairs at 6.23 Å that are opposed in this order have a mean cosine of +1.00.", "In a classical Monte Carlo (UppASD) the cooled state orders at 3.2 K, against 5.6 K in mean field. That state isn't the collinear order that was calculated. The Curie–Weiss temperature is −5.1 K for these classical spins."]}, "run_times": {"this_property": ["r²SCAN+U single point, 15 runs (spin-polarised): from 17 s (16 atoms, 45 k-points) to 64 s (32 atoms, 24 k-points) on 16 vCPUs, summing to 10 min.", "r²SCAN+U single point (16 atoms, 45 k-points, spin-polarised): 45 s on 4 vCPUs (Intel Xeon).", "UppASD, classical Heisenberg Monte Carlo temperature scan with the model's ground state (2 spins and 16 couplings per cell, supercells of some thousands of spins): 34 s on 16 vCPUs (AMD EPYC).", "Together these used 2.9 vCPU-hours."]}}